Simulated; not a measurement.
{"formula": "Cs2Rh2NpS6", "space_group": "C2/m", "property": "refractive index and optical absorption", "method": {"name": "r²SCAN+rVV10 by independent particles, moved to HSE06's gap, without excitons, local fields, phonons or spin–orbit coupling", "program": "dft", "known_error": "We have no test on magnets, and in our tests on 54 other crystals with direct gaps over 1.2 eV, it missed the refractive index measured below the gap by 3% on average."}, "notes": ["In a magnet one shift for all transitions is crude, and those within an ion's own shell, which colour many such crystals, are missing. With Np, spin–orbit coupling could lower the edge by anything from almost nothing to about 1.2 eV, and no value from this spectrum is corrected for that. If p, d or f levels of Np form a band edge, spin–orbit coupling mixes them, which can brighten a weak or forbidden transition, though not one that parity forbids, and can shrink the spread between polarisations. r²SCAN+rVV10 misplaces the f levels of Np, so the transitions from or to them are unreliable.", "Spin–orbit coupling, which is left out, splits a partly filled f shell, and may change the gap and this spectrum markedly.", "The onsets share the error of HSE06's gap. We have no test on such magnets, and in our tests on four magnetic dioxides of actinides HSE06 missed the measured gap by 0.3 eV on average.", "The remaining notes are on the crystal's structure and ground state.", "A partly filled 5f shell has several states in r²SCAN, and a calculation can end in one that is up to 0.1 eV per atom above the lowest, with another gap and another ranking of the magnetic orders.", "The ground state's moments on neptunium are the spins alone, without the orbital moments that spin–orbit coupling brings. The real moments on neptunium, and their order, may be quite different, or they may vanish.", "r²SCAN puts the filled 5f levels of neptunium too high and the empty ones too low, so the real gap may be much wider than r²SCAN's.", "With spin–orbit coupling a gap in r²SCAN+rVV10 is usually too narrow, so it needn't be nearer the real one than the gap without.", "r²SCAN+rVV10 can choose the wrong magnetic order, or give one to a crystal that really has none."], "values": {"refractive_index_at_long_wavelengths": 2.65, "electronic_permittivity": 7.01, "refractive_index_at_589_nm": 2.99, "refractive_index_at_589_nm_by_polarisation": {"perpendicular to the ab plane": 2.59, "along b": 3.17, "along a": 3.18}, "birefringence_at_long_wavelengths": 0.349, "birefringence_at_589_nm": 0.59, "abbe_number": null, "onset_of_direct_absorption_at_1_per_μm_eV": 2.31, "onset_above_band_gap_eV": 0.18, "onset_of_direct_absorption_at_10_per_μm_eV": 2.7, "direct_absorption_at_589_nm_per_μm": 0, "efficiency_of_an_ideal_solar_cell_0.5_μm_thick_by_direct_absorption_percent": 15.0}, "structure": {"cell": {"a": 6.175, "b": 10.866, "c": 8.413, "beta": 102.5}, "sites": [["Cs", "4g", 0, 0.1626, 0], ["Rh", "4h", 0, 0.3341, 0.5], ["Np", "2c", 0, 0, 0.5], ["S", "4i", 0.3209, 0, 0.3278], ["S", "8j", 0.2325, 0.1831, 0.6679]], "relaxed_in": "r²SCAN+rVV10", "starting_structure": "a calculated one from the Alexandria database"}, "ground_state": {"method": "r²SCAN+rVV10", "program": "dft", "energy_above_hull_meV_per_atom": 11, "magnetic_order": "antiferromagnetic"}, "notes_on_the_results": {"notes": ["Every transition is moved up by 1.10 eV, which makes the least direct gap 2.28 eV, as in HSE06. The band gap in HSE06 is 2.13 eV, and without phonons nothing is absorbed between the two.", "The transition across r²SCAN+rVV10's least direct gap is weak: its Kane energy 2|p|²/m is 0.21 eV, as a mean over polarisations. That is summed over the 2 transitions within about 0.03 eV of the lowest. The first transition at that point whose mean Kane energy is 1 eV or more lies 1.75 eV higher.", "Some polarisation reaches 1 per μm at 2.28 eV, and at 2.43 eV all of them do, a spread of 0.14 eV. The first polarisation lies at 3° from a and the last perpendicular to the ab plane, 84° apart.", "Up to 9 eV, the mean ε₂, smoothed by 0.1 eV, has peaks of 11 at 4.5 eV and 5.5 at 7.1 eV.", "The mean index rises by 0.3299 from 656 to 486 nm, for an Abbe number of 6.0, which doesn't count, since the crystal absorbs at or near those wavelengths.", "Sunlight (AM1.5G) offers 11.9 mA/cm² above the band gap of 2.13 eV, of which a film 500 nm thick on a mirror, with no reflection at its front, absorbs 8.9 by direct transitions. With only the radiative loss of a perfect absorber with that gap, a film's efficiency would be 15.0%."]}, "run_times": {"this_property": ["HSE06 single point with band energies, 2 runs (22 atoms, 12 k-points, bands at 8 k-points, spin-polarised): 9.2 to 15 min each on 16 vCPUs.", "PBEsol+U single point, 2 runs (22 atoms, 6 k-points, spin-polarised): 26 to 93 s each on 4 vCPUs.", "PBEsol+U search for the lowest filling of the orbitals (22 atoms, 6 k-points, spin-polarised, light settings): 3.5 min on 4 vCPUs (Intel Xeon).", "r²SCAN+rVV10 single point with independent-particle optics, 2 runs (22 atoms, 72 k-points, spin-polarised): 74 s (1 k-point for the optics, 77 empty bands) and 41 min (144 empty bands, k·p interpolation between the k-points) on 16 vCPUs (AMD EPYC).", "Together these used 18 vCPU-hours."]}}